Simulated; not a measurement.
{"material": "amorphous Ba₀.₈Zr₀.₂O₁.₂ on monolayer WSe₂", "family": "amorphous insulators on monolayer channels", "design": {"channel": "WSe2", "host": "Ba", "guest": "Zr", "share": 0.2, "nitrogen": 0}, "what": "one periodic stack of amorphous Ba₀.₈Zr₀.₂O₁.₂ and monolayer WSe₂, with two interfaces", "formula": "Ba40W12Zr10H8O64Se24", "method": "A stack is periodic, with one perfect trigonal prismatic sheet of 12 formula units between the two faces of a film of the insulator. The film was melted and quenched alone by the learned potential PET-MAD, with every mass set to 25 u, and four hydrogens on each face, which extra anions balance (two H₂O in an oxide). Restraints kept it within 21 Å, the anions apart, and each hydrogen on an anion near its face. That potential, with D3's dispersion, laid the sheet on the film and set the stack's height. Then r²SCAN+rVV10 relaxed its atoms for up to about eight steps at Γ, and r²SCAN at one other k-point lined up the sheet and the film's middle by the potentials at their atoms. The insulator's edges are medians over 6 cells of the glass alone, which PET-MAD quenched and r²SCAN relaxed. They are from PBE0 with 1/ε∞ of exact exchange, in one snapshot of PET-MAD's zero-point and 300 K vibrations. The sheet is cut from the 2H crystal, as r²SCAN+rVV10 relaxes that. Its edges are the free sheet's in HSE06, each moved as spin–orbit coupling moves r²SCAN's. The code is our DFT code, but for the crystal, the spin–orbit shifts and the glass's ε∞, which are VASP's.", "check_against_measurements": {"summary": "This method failed its check, against 20 barriers for holes by photoemission on MoS₂ and WS₂ of one or more layers. A change of insulator was 1.31 eV off (root mean square), where 0.5 was allowed and predicting no change gives 1.28. The values were 1.0 eV off, and the worst, one each of TiO₂ and ZnO, 2.5 eV. Three changes of channel on silica were 0.95 eV off, against 0.57. Six conduction edges by internal photoemission were from 0.4 eV too low to 1.4 eV too high. These figures are from before hydrogen was tethered to the anions in the melt. The channel's gap, which the barrier for electrons subtracts, is unchecked, as are the density, the permittivity and the bonds.", "properties": {}}, "caveats": ["The barriers rest on the dipoles of the film's faces, which the potential and the assumed amount of hydrogen set, and the standard errors leave that out. The potential feels no long-range field, and nothing keeps a film unpolarised. So a stack's barriers are for the film's middle, between faces whose own can differ by 2 eV. An insulator that is grown on a sheet may meet it quite differently, and its screening of the sheet's gap isn't included.", "A stack has a gap if r²SCAN gives it over 0.3 eV at its one k-point. The others are averaged in, and the mean is unsound if they are the majority.", "By our own rule, a cell is partly crystallised if its cations' strongest Bragg peak is over half a perfect crystal's. Glassy ones have 0.15 to 0.4 of it, and some lie between.", "The hybrid's gaps of these glasses can miss those of real films by about 2 eV either way. Silica's is 9.9 eV against a measured 8.9 (Afanas'ev and Stesmans, 2000).", "The quick quench leaves defects in some films, such as molecules of water, or silicon with under four anions."], "this_stack": {"electron_barrier_ev": 2.514, "hole_barrier_ev": -0.072, "r2scan_gap_at_one_k_point_ev": 0.508}, "mean_of_all_stacks": {"electron_barrier_ev": 2.661, "hole_barrier_ev": -0.219, "percent_with_a_gap": 62.5}, "partly_crystallised": false, "strongest_bragg_peak_of_the_cations": 0.379, "closest_pair_across_without_hydrogen": {"atoms": "Se–O", "angstrom": 3.06}, "hydrogens_on_no_anion": 0, "oxygens_with_two_or_more_hydrogens": 0, "quench_ps": 14.7, "structure_from_learned_potential": {"lattice_angstrom": [[11.424, 0.0, 0.0], [-5.712, 9.894, 0.0], [0.0, 0.0, 28.434]], "sites_fractional": [["W", 0.161, 0.6525, 0.046], ["Se", 0.8292, 0.3182, 0.9892], ["Se", 0.8287, 0.32, 0.1053], ["W", 0.3257, 0.9852, 0.0474], ["Se", 0.995, 0.6535, 0.9873], ["Se", 0.9943, 0.6535, 0.1036], ["W", 0.1599, 0.1514, 0.0474], ["Se", 0.8281, 0.8207, 0.9883], ["Se", 0.8279, 0.819, 0.105], ["W", 0.3271, 0.4854, 0.0465], ["Se", 0.9943, 0.1513, 0.9886], ["Se", 0.994, 0.1526, 0.1057], ["W", 0.4958, 0.8209, 0.0466], ["Se", 0.1606, 0.485, 0.9877], ["Se", 0.1612, 0.4855, 0.1045], ["W", 0.4921, 0.3178, 0.0471], ["Se", 0.1613, 0.9866, 0.988], ["Se", 0.1598, 0.9851, 0.1059], ["W", 0.6615, 0.6534, 0.0463], ["Se", 0.3252, 0.3176, 0.9888], ["Se", 0.3269, 0.3195, 0.1056], ["W", 0.8277, 0.9864, 0.0473], ["Se", 0.4942, 0.6529, 0.9879], ["Se", 0.4937, 0.6527, 0.1041], ["W", 0.6613, 0.1514, 0.0474], ["Se", 0.3284, 0.8208, 0.9884], ["Se", 0.3274, 0.8183, 0.1051], ["W", 0.8294, 0.4865, 0.0462], ["Se", 0.493, 0.1508, 0.9898], ["Se", 0.4938, 0.1521, 0.1056], ["W", 0.9951, 0.8206, 0.0463], ["Se", 0.6605, 0.4847, 0.9883], ["Se", 0.6614, 0.4842, 0.1035], ["W", 0.9953, 0.3183, 0.0469], ["Se", 0.6629, 0.9866, 0.9884], ["Se", 0.6607, 0.9853, 0.1058], ["Zr", 0.739, 0.705, 0.7268], ["O", 0.5141, 0.8817, 0.6932], ["Ba", 0.6327, 0.605, 0.2044], ["O", 0.977, 0.386, 0.2502], ["Zr", 0.0102, 0.8966, 0.3755], ["Ba", 0.8545, 0.746, 0.6097], ["O", 0.756, 0.9823, 0.4964], ["Ba", 0.1023, 0.9974, 0.6922], ["Zr", 0.3402, 0.5625, 0.3765], ["O", 0.877, 0.6173, 0.531], ["Ba", 0.0157, 0.7947, 0.8225], ["O", 0.7328, 0.0672, 0.6359], ["Ba", 0.0007, 0.4689, 0.3316], ["Zr", 0.9461, 0.4978, 0.5591], ["O", 0.2915, 0.1485, 0.7503], ["Ba", 0.6773, 0.8957, 0.3874], ["O", 0.4644, 0.3366, 0.5144], ["O", 0.5327, 0.2557, 0.6495], ["Ba", 0.4816, 0.8137, 0.2543], ["O", 0.533, 0.281, 0.4089], ["Ba", 0.405, 0.2958, 0.3348], ["O", 0.1909, 0.0321, 0.3445], ["O", 0.7378, 0.8625, 0.2264], ["O", 0.9202, 0.721, 0.7373], ["O", 0.8016, 0.841, 0.8649], ["Ba", 0.2803, 0.8599, 0.3485], ["O", 0.2344, 0.8988, 0.652], ["O", 0.1112, 0.5924, 0.5164], ["Ba", 0.8227, 0.4212, 0.7781], ["Ba", 0.912, 0.1222, 0.5675], ["Ba", 0.48, 0.0203, 0.6179], ["O", 0.5135, 0.5489, 0.3642], ["Ba", 0.5795, 0.5173, 0.4466], ["O", 0.4437, 0.7548, 0.3411], ["O", 0.6518, 0.7036, 0.5512], ["Ba", 0.2638, 0.1855, 0.5755], ["O", 0.5441, 0.9996, 0.8937], ["O", 0.288, 0.5794, 0.6793], ["Ba", 0.6081, 0.445, 0.5801], ["Ba", 0.4144, 0.6683, 0.7569], ["Ba", 0.589, 0.1937, 0.4944], ["O", 0.6136, 0.2229, 0.8033], ["O", 0.9562, 0.581, 0.6219], ["Ba", 0.1698, 0.8277, 0.5671], ["Ba", 0.0078, 0.2489, 0.4262], ["Ba", 0.6016, 0.5915, 0.8535], ["O", 0.0344, 0.9626, 0.5791], ["O", 0.0153, 0.724, 0.3419], ["O", 0.6437, 0.0835, 0.2299], ["O", 0.9482, 0.3535, 0.838], ["O", 0.544, 0.0353, 0.4112], ["Ba", 0.8688, 0.1129, 0.2739], ["O", 0.4985, 0.7149, 0.4559], ["Ba", 0.9328, 0.8832, 0.4902], ["Ba", 0.2507, 0.3859, 0.2432], ["O", 0.8425, 0.6161, 0.2343], ["Ba", 0.4357, 0.3615, 0.7015], ["O", 0.8063, 0.1585, 0.3568], ["O", 0.3234, 0.6104, 0.2131], ["O", 0.6783, 0.8278, 0.7583], ["O", 0.0352, 0.3808, 0.591], ["O", 0.0178, 0.4006, 0.6958], ["Ba", 0.71, 0.3442, 0.2385], ["Ba", 0.6552, 0.2593, 0.8863], ["Zr", 0.5948, 0.8116, 0.5135], ["O", 0.7122, 0.3501, 0.3265], ["Zr", 0.1341, 0.5156, 0.8401], ["O", 0.7816, 0.1305, 0.7403], ["Ba", 0.3326, 0.831, 0.4636], ["O", 0.997, 0.032, 0.4184], ["O", 0.1525, 0.2403, 0.6719], ["O", 0.2524, 0.8497, 0.2511], ["Ba", 0.2739, 0.1831, 0.8341], ["Zr", 0.6797, 0.2278, 0.3835], ["O", 0.2912, 0.4109, 0.4277], ["Ba", 0.0454, 0.2526, 0.7574], ["Ba", 0.2588, 0.4711, 0.5144], ["O", 0.1071, 0.6206, 0.7914], ["O", 0.2488, 0.4508, 0.8116], ["Ba", 0.7943, 0.3082, 0.6549], ["Ba", 0.7157, 0.0103, 0.8253], ["O", 0.0734, 0.1194, 0.2242], ["O", 0.1367, 0.877, 0.4359], ["O", 0.4579, 0.8249, 0.5517], ["Zr", 0.1604, 0.4057, 0.6459], ["O", 0.3539, 0.0314, 0.5302], ["O", 0.2141, 0.4299, 0.3295], ["O", 0.2451, 0.6704, 0.8855], ["Zr", 0.3687, 0.8689, 0.8671], ["Ba", 0.0121, 0.8705, 0.2551], ["Ba", 0.1134, 0.666, 0.6971], ["Ba", 0.9735, 0.6091, 0.4394], ["O", 0.8315, 0.7295, 0.4153], ["Ba", 0.4496, 0.0478, 0.7509], ["Ba", 0.2716, 0.1571, 0.4497], ["O", 0.8773, 0.8876, 0.3247], ["O", 0.6403, 0.6054, 0.6684], ["O", 0.3272, 0.4432, 0.603], ["Ba", 0.7431, 0.6079, 0.3273], ["O", 0.0124, 0.0397, 0.8109], ["O", 0.5052, 0.4087, 0.2553], ["O", 0.8211, 0.3398, 0.43], ["O", 0.7648, 0.3255, 0.5608], ["O", 0.8298, 0.8866, 0.6806], ["O", 0.4514, 0.8621, 0.8076], ["O", 0.2025, 0.6233, 0.4003], ["Zr", 0.7153, 0.9734, 0.6979], ["O", 0.2633, 0.9546, 0.8485], ["O", 0.116, 0.2135, 0.5102], ["Ba", 0.4889, 0.6926, 0.6261], ["O", 0.4835, 0.3485, 0.8871], ["O", 0.6085, 0.5478, 0.768], ["Ba", 0.1009, 0.6033, 0.2072], ["O", 0.8121, 0.551, 0.8569], ["H", 0.0574, 0.1158, 0.1908], ["H", 0.6522, 0.0688, 0.197], ["H", 0.3024, 0.9306, 0.2326], ["H", 0.7565, 0.9018, 0.1954], ["H", 0.8257, 0.8619, 0.8975], ["H", 0.9398, 0.9808, 0.8323], ["H", 0.4522, 0.3454, 0.9188], ["H", 0.8522, 0.5626, 0.8876]]}, "structure_after_r2scan": {"lattice_angstrom": [[11.424, 0.0, 0.0], [-5.712, 9.894, 0.0], [0.0, 0.0, 28.434]], "sites_fractional": [["W", 0.1507, 0.6214, 0.0479], ["Se", 0.817, 0.2864, 0.9896], ["Se", 0.8169, 0.2882, 0.1067], ["W", 0.3158, 0.9544, 0.0486], ["Se", 0.9841, 0.6217, 0.9886], ["Se", 0.9818, 0.6219, 0.1054], ["W", 0.1479, 0.1203, 0.0486], ["Se", 0.8149, 0.7878, 0.9892], ["Se", 0.8174, 0.7893, 0.1064], ["W", 0.3151, 0.4557, 0.0488], ["Se", 0.9824, 0.1207, 0.9892], ["Se", 0.9812, 0.1215, 0.1066], ["W", 0.4824, 0.7886, 0.0486], ["Se", 0.1507, 0.4557, 0.9888], ["Se", 0.1496, 0.4551, 0.1079], ["W", 0.481, 0.287, 0.0487], ["Se", 0.1503, 0.9556, 0.9892], ["Se", 0.1483, 0.9536, 0.1073], ["W", 0.6483, 0.622, 0.0482], ["Se", 0.314, 0.2875, 0.9905], ["Se", 0.3146, 0.2878, 0.1077], ["W", 0.8146, 0.9546, 0.048], ["Se", 0.4816, 0.6217, 0.9895], ["Se", 0.4804, 0.6218, 0.1078], ["W", 0.648, 0.1207, 0.0481], ["Se", 0.3171, 0.7894, 0.9896], ["Se", 0.3156, 0.7873, 0.1079], ["W", 0.817, 0.4542, 0.0474], ["Se", 0.4811, 0.1213, 0.9898], ["Se", 0.4822, 0.121, 0.1076], ["W", 0.9831, 0.7888, 0.0474], ["Se", 0.6488, 0.4548, 0.99], ["Se", 0.6504, 0.453, 0.1059], ["W", 0.9845, 0.2891, 0.0478], ["Se", 0.6481, 0.9547, 0.989], ["Se", 0.649, 0.9552, 0.107], ["Zr", 0.7506, 0.728, 0.7264], ["O", 0.52, 0.9023, 0.6953], ["Ba", 0.6493, 0.5986, 0.2054], ["O", 0.9474, 0.3597, 0.2523], ["Zr", 0.0118, 0.8942, 0.3755], ["Ba", 0.87, 0.7655, 0.6134], ["O", 0.7817, 0.0118, 0.4944], ["Ba", 0.114, 0.0194, 0.69], ["Zr", 0.3399, 0.5577, 0.3717], ["O", 0.8928, 0.6421, 0.5322], ["Ba", 0.0233, 0.8214, 0.8213], ["O", 0.7386, 0.0835, 0.6371], ["Ba", 0.9925, 0.4398, 0.3359], ["Zr", 0.9561, 0.5163, 0.5593], ["O", 0.3012, 0.1731, 0.7493], ["Ba", 0.6718, 0.8799, 0.3832], ["O", 0.4741, 0.3552, 0.515], ["O", 0.5442, 0.2772, 0.6504], ["Ba", 0.465, 0.783, 0.2501], ["O", 0.5245, 0.2729, 0.4104], ["Ba", 0.4095, 0.294, 0.3343], ["O", 0.1788, 0.0137, 0.3344], ["O", 0.7255, 0.8506, 0.2229], ["O", 0.9359, 0.7516, 0.7348], ["O", 0.81, 0.8703, 0.8666], ["Ba", 0.276, 0.8492, 0.3482], ["O", 0.2478, 0.9193, 0.6531], ["O", 0.1208, 0.6059, 0.516], ["Ba", 0.8234, 0.4477, 0.777], ["Ba", 0.9275, 0.1291, 0.573], ["Ba", 0.4907, 0.0422, 0.618], ["O", 0.5225, 0.5575, 0.3605], ["Ba", 0.5822, 0.5241, 0.4439], ["O", 0.442, 0.7513, 0.3375], ["O", 0.6789, 0.7435, 0.5531], ["Ba", 0.2778, 0.2071, 0.5753], ["O", 0.5403, 0.0162, 0.8991], ["O", 0.299, 0.6007, 0.6783], ["Ba", 0.6228, 0.4739, 0.5776], ["Ba", 0.417, 0.6911, 0.7559], ["Ba", 0.5903, 0.2054, 0.4956], ["O", 0.6197, 0.2386, 0.8063], ["O", 0.9682, 0.5987, 0.6225], ["Ba", 0.1814, 0.8451, 0.5674], ["Ba", 0.9672, 0.2187, 0.4382], ["Ba", 0.619, 0.6205, 0.8496], ["O", 0.0484, 0.98, 0.5828], ["O", 0.0116, 0.7091, 0.3436], ["O", 0.6187, 0.0545, 0.2307], ["O", 0.9458, 0.3863, 0.8448], ["O", 0.542, 0.0279, 0.4124], ["Ba", 0.8558, 0.0924, 0.2755], ["O", 0.5184, 0.7304, 0.4584], ["Ba", 0.9391, 0.8828, 0.4907], ["Ba", 0.2509, 0.369, 0.2384], ["O", 0.8512, 0.6024, 0.2334], ["Ba", 0.4466, 0.3857, 0.6989], ["O", 0.8008, 0.1563, 0.3566], ["O", 0.3058, 0.5848, 0.1992], ["O", 0.6818, 0.8396, 0.7606], ["O", 0.0361, 0.3928, 0.5913], ["O", 0.0297, 0.421, 0.6951], ["Ba", 0.6915, 0.315, 0.2401], ["Ba", 0.658, 0.2822, 0.8863], ["Zr", 0.617, 0.8422, 0.5129], ["O", 0.673, 0.322, 0.3248], ["Zr", 0.1336, 0.5385, 0.8403], ["O", 0.7881, 0.1486, 0.7417], ["Ba", 0.3402, 0.8382, 0.4632], ["O", 0.0063, 0.0342, 0.4166], ["O", 0.1637, 0.2629, 0.6691], ["O", 0.247, 0.8269, 0.2494], ["Ba", 0.284, 0.2132, 0.8318], ["Zr", 0.6658, 0.216, 0.3835], ["O", 0.3067, 0.4152, 0.4235], ["Ba", 0.0557, 0.274, 0.7542], ["Ba", 0.2656, 0.4824, 0.5087], ["O", 0.107, 0.6422, 0.7912], ["O", 0.2462, 0.4708, 0.8111], ["Ba", 0.8066, 0.3294, 0.6537], ["Ba", 0.7212, 0.0333, 0.8255], ["O", 0.0656, 0.11, 0.2229], ["O", 0.1414, 0.8781, 0.4316], ["O", 0.4797, 0.8585, 0.5497], ["Zr", 0.1713, 0.4283, 0.6436], ["O", 0.3539, 0.0481, 0.5291], ["O", 0.2213, 0.4361, 0.3214], ["O", 0.2405, 0.6943, 0.8864], ["Zr", 0.3708, 0.8909, 0.867], ["Ba", 0.0299, 0.8772, 0.2585], ["Ba", 0.1234, 0.6856, 0.6969], ["Ba", 0.9808, 0.6115, 0.4383], ["O", 0.8359, 0.7326, 0.415], ["Ba", 0.4566, 0.0698, 0.7498], ["Ba", 0.2719, 0.1666, 0.4502], ["O", 0.8744, 0.8775, 0.3235], ["O", 0.6458, 0.6309, 0.669], ["O", 0.3358, 0.4682, 0.6001], ["Ba", 0.7538, 0.6021, 0.3277], ["O", 0.0227, 0.0671, 0.8123], ["O", 0.4979, 0.3996, 0.2499], ["O", 0.8132, 0.3422, 0.4266], ["O", 0.7704, 0.3505, 0.56], ["O", 0.8406, 0.9118, 0.6823], ["O", 0.4572, 0.8848, 0.8087], ["O", 0.2083, 0.6166, 0.4002], ["Zr", 0.7211, 0.9923, 0.699], ["O", 0.2704, 0.9811, 0.848], ["O", 0.1223, 0.2251, 0.5112], ["Ba", 0.4979, 0.7161, 0.6241], ["O", 0.4907, 0.3814, 0.8883], ["O", 0.641, 0.5616, 0.7677], ["Ba", 0.0717, 0.5786, 0.2129], ["O", 0.8205, 0.5761, 0.8574], ["H", 0.0316, 0.0968, 0.1912], ["H", 0.6332, 0.0406, 0.1983], ["H", 0.3046, 0.9105, 0.233], ["H", 0.744, 0.8983, 0.1934], ["H", 0.8361, 0.8904, 0.8992], ["H", 0.9509, 0.0099, 0.8341], ["H", 0.4451, 0.3759, 0.9174], ["H", 0.8776, 0.5694, 0.8809]]}, "definitions": "The barrier for holes is the channel's valence edge less the insulator's, and that for electrons is the insulator's conduction edge less the channel's. By our own rule, the glass's valence edge passes over one filled level for every 20 anions, which in oxides usually puts it 0.2 to 0.7 eV under the highest, and with nitrogen can put it further. Its conduction edge passes over up to as many empty levels that are spread over fewer than ten atoms.", "run_times": ["r²SCAN and HSE06 on the channel in our DFT code, 2 runs (3 to 12 atoms): 24 to 45 s each on 16 vCPUs (AMD EPYC, Intel Xeon).", "melt, quench and vibrations of the glass with PET-MAD, 6 runs (88 atoms): 732 to 1,873 s each on 4 vCPUs (AMD EPYC, Intel Xeon).", "r²SCAN relaxation of the glass in our DFT code, 6 runs (88 atoms): 224 to 3,549 s each on 16 vCPUs (AMD EPYC, Intel Xeon).", "levels of the glass in our DFT code, once with HSE06 and twice with dielectric-dependent PBE0, 6 runs (88 atoms): 292 to 3,812 s each on 16 vCPUs (AMD EPYC, Intel Xeon).", "melt and quench of the film with PET-MAD, 16 runs (122 atoms): 1,256 to 3,727 s each on 4 vCPUs (AMD EPYC).", "relaxation of the sheet on the film with PET-MAD and D3, 16 runs (158 atoms): 261 to 761 s each on 4 vCPUs (AMD EPYC, Intel Xeon).", "r²SCAN+rVV10 relaxation of the stack in our DFT code, 16 runs (158 atoms): 106 to 368 s each on 16 vCPUs (AMD EPYC, Intel Xeon)."]}